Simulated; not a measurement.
{"formula": "La4SnBi2Se", "space_group": "P2/m", "property": "Bader charges", "method": {"name": "r²SCAN+rVV10, with Bader's analysis of the density", "program": "our DFT code", "known_error": "In our tests on over 100 crystals, our DFT code's and VASP's mean charges of an element differed by 0.01 e in the median, and by about 0.3 e at most, in perchlorates, where our DFT code's match a calculation with all the electrons."}, "notes": ["Sites are numbered by element in the order of the structure's list, and are given only where an element's atoms differ by 0.05 e or more.", "A Bader charge is not an oxidation state: in a salt it's usually smaller, and in an alloy it also counts how the atoms share the space.", "Our own script averages the atoms' charges, and gives any maximum of the density on a bond between two like atoms of a non-metal or metalloid to those atoms.", "Electrons between the atoms, as in an electride, count as an atom's unless the density has a maximum there.", "The values leave out spin–orbit coupling."], "structure": {"cell": {"a": 7.929, "b": 4.59, "c": 7.963, "beta": 109.42}, "sites": [["La", "2m", 0.2528, 0, 0.759], ["La", "2n", 0.2497, 0.5, 0.2417], ["Sn", "1a", 0, 0, 0], ["Bi", "1f", 0, 0.5, 0.5], ["Bi", "1g", 0.5, 0, 0.5], ["Se", "1e", 0.5, 0.5, 0]], "relaxed_in": "r²SCAN+rVV10", "starting_structure": "a calculated one from the Alexandria database"}, "values": {"mean_charges_e": {"La": 1.55, "Sn": -1.71, "Bi": -1.53, "Se": -1.41}, "charges_of_unlike_sites_e": {"La1": 1.58, "La2": 1.51}, "mean_basin_volumes_Å3": {"La": 25.0, "Sn": 44.5, "Bi": 45.9, "Se": 37.1}}, "ground_state": {"method": "r²SCAN+rVV10", "program": "our DFT code", "energy_above_hull_meV_per_atom": 27, "magnetic_order": "none"}, "run_times": {"this_property": ["Our DFT code, r²SCAN+rVV10 single point with Bader charges (8 atoms, 336 k-points): 26 s on 16 vCPUs (AMD EPYC)."]}}